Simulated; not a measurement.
{"property": "adsorption energy", "adsorbate": "MoOCl4", "adsorbate_name": "tetrachlorooxomolybdenum", "adsorbate_formula": "Cl4MoO", "surface": "bare RuAl(110)", "series": ["Adsorption of compounds of Mo on bare RuAl(110), changing the ligands", "Adsorption of MoOCl4 on bare silicides and aluminides, changing the compound"], "definition": "The energy of the slab with one adsorbate, less those of the relaxed clean slab and the free adsorbate, so that a negative one means binding. It has no zero-point, thermal or spin–orbit term.", "method": "Plane-wave PAW DFT, with a dipole correction and Gaussian smearing of 0.2 eV, extrapolated to none. r²SCAN+rVV10 relaxed the slabs at a cutoff of 570 eV with a shifted 2×2 mesh, and their energies are single points with a Γ-centred 3×3 mesh. rev-vdW-DF2 and vdW-DF2 each relaxed the lowest structure and its references again, with no search of its own (so a looser form may be lower in it) and with the slab scaled to its own lattice, at 510 eV (570 for vdW-DF2). The free adsorbate is in a box, at Γ with 0.01 eV of smearing. The DFT code's cutoffs are the middle of a smooth edge, and its single points have its search for lower electronic states. The slab's runs have no spin, though r²SCAN+rVV10 would lower the clean one's free energy at this smearing by 0.04 eV by making it magnetic, which is probably an artefact.", "slab": "The slab was cut from the bulk crystal, with 4 atomic layers. The lowest 2 are held at the bulk's places. Its cell has 32 Ru and 32 Al, and one adsorbate on one side, which is 1.00 per nm².", "search": "The learned potential PET-MAD with D3 and another learned potential proposed poses from 208 starts and 48 further moves. DFT took a few steps in 13 trials, and went on to relax 6. The search was for the whole molecule, and didn't look for its reactions, whose products may lie much lower. Starts were put in contact, so a barrier may lie between the gas and a structure here.", "known_errors": "Against 16 measured energies of NH₃ and small organic molecules on Cu, Ag, Au and Pt, r²SCAN+rVV10 failed our check. It missed them by 0.22 eV on average (31% of their mean), always binding too strongly, and changes between like cases by 0.22 eV (42%). The other methods' errors in the energies were 11% in rev-vdW-DF2, 34% in vdW-DF2 and 55% in RPBE (4 cases). None of those adsorbates had Cl or Mo. Against the RPA on its own structures, on Cu, Ru, Mo and TiN, r²SCAN+rVV10 bound molecules more strongly by 0.42 eV on average (44%, in 38 cases), and atoms and radicals by 0.45 eV (12%, in 17). rev-vdW-DF2 did so by 21% and 13%. In 70 random cases, two searches that were at least as thorough as this one differed by over 0.05 eV in five (by up to 1.2 eV, or about 50%), and in a sixth only one of them found a minimum with the molecule whole. So a lower structure is missed in a few per cent or more. In 25 cases, 1.3 to 2 times the area moved the energy by 0.02 eV on average (1%), and 0.19 at most. On ten metallic faces two more held layers moved CO's and O's energies by 0.06 eV on average (2%), and by 0.13 at most.", "adsorption_energy_eV": {"r²SCAN+rVV10": -4.28, "rev-vdW-DF2": -3.69, "vdW-DF2": -2.63}, "agreement": "The 3 functionals agree on the sign. They span 1.65 eV, or 39% of r²SCAN+rVV10's value.", "lower_product_from_another_start": {"about": "So in r²SCAN+rVV10 the whole adsorbate is at best metastable. The barrier to this wasn't calculated and may be high, and other products may lie lower.", "binding": "It is split into Cl3MoO (bonded to the surface's Al and Ru) and Cl (bonded to the surface's Al and Ru). Within the adsorbate 1 Mo–Cl bond opened.", "energy_from_the_same_zero_eV": {"r²SCAN+rVV10": -5.14, "rev-vdW-DF2": -4.67, "vdW-DF2": null}, "why_null": {"vdW-DF2": "It didn't keep this form in that functional. It is split into Cl2MoO (bonded to the surface's Al and Ru) and 2 × Cl (bonded to the surface's Al and Ru). Within the adsorbate 2 Mo–Cl bonds opened."}}, "log10_of_the_desorption_rate_per_s": {"about": "Only an estimate, which takes the binding energy for the barrier. Its prefactor of 1e16 per second is assumed, and could be off by two or three powers of ten. Each 0.1 eV of error in the energy is about another, and r²SCAN+rVV10 mostly binds too strongly, so the true rate is probably higher, and may lie outside the range. A reaction may come first.", "150 °C": {"r²SCAN+rVV10": -35, "range_over_the_functionals": [-35, -15]}, "300 °C": {"r²SCAN+rVV10": -22, "range_over_the_functionals": [-22, -7]}}, "in_r²SCAN+rVV10": {"geometry": {"about": "A bond here is a distance within 0.4 Å of the sum of two covalent radii, or 0.3 Å with H.", "binding": "Its Mo is bonded to 1 Al and 1 Ru of the surface; its O is bonded to 1 Al and 2 Ru of the surface; 2 of its Cl are each bonded to 2 Ru of the surface; 1 of its Cl is bonded to 1 Ru of the surface.", "bonds_to_the_surface": {"adsorbate Mo (which had bonds to 4 Cl and 1 O) to surface Ru": {"ang": [2.78], "bond_index_ICOBI": [0.43]}, "adsorbate Mo (which had bonds to 4 Cl and 1 O) to surface Al": {"ang": [2.63], "bond_index_ICOBI": [0.41]}, "adsorbate O (which had bonds to 1 Mo) to surface Ru": {"ang": [2.06, 2.41], "bond_index_ICOBI": [0.37, 0.12]}, "adsorbate Cl (which had bonds to 1 Mo) to surface Ru": {"ang": [2.43, 2.43, 2.49, 2.5, 2.5], "bond_index_ICOBI": [0.28, 0.32, 0.27, 0.26, 0.25]}, "adsorbate O (which had bonds to 1 Mo) to surface Al": {"ang": [1.89], "bond_index_ICOBI": [0.46]}}, "height_of_its_lowest_O_over_the_outermost_Al_and_Ru_ang": 1.33, "its_most_changed_bonds_free_and_adsorbed_ang": {"Mo–Cl": [[2.289, 2.65], [2.289, 2.568], [2.289, 2.494], [2.289, 2.302]], "Mo–O": [[1.651, 1.896]]}, "largest_move_in_the_slab_but_for_H_ang": {"Ru": 0.35}, "shortest_distance_to_its_periodic_images_ang": 5.48}, "parts_of_the_energy_eV": {"straining_the_slab": 0.81, "straining_the_adsorbate": 3.72, "between_its_periodic_images_without_the_slab": -0.01, "joining_the_two_in_those_shapes": -8.8}, "rVV10's_term_within_the_whole_eV": -0.75, "bader_charges_e": {"net_on_the_adsorbate's_atoms": -2.0, "at_its_closest_bonds_before_and_after": {"adsorbate Mo (which had bonds to 4 Cl and 1 O)": [2.39, 1.26], "adsorbate Cl (which had bonds to 1 Mo)": [-0.44, -0.5], "surface Al": [1.72, 2.01], "adsorbate O (which had bonds to 1 Mo)": [-0.65, -1.21]}}, "dipole_of_the_free_adsorbate_debye": 0.21, "work_function_clean_and_covered_eV": [4.82, 5.46], "d_band_centre_of_the_clean_site_from_the_fermi_level_eV": {"Ru": -0.92}, "vibrations": {"about": "Harmonic and unscaled. The slab is fixed but for atoms bonded to the adsorbate (unless 6.5 or more times as heavy as their partner), so some modes are partly the slab's. The zero-point change is with all of it fixed. The adsorbed list has only modes with over 12% of their kinetic energy on the adsorbate, so it may lack the Al–Mo stretching against the surface, in which mostly the slab's lighter atom moves. Modes against the surface are rough, and those under 100 cm⁻¹ aren't listed.", "free_per_cm": [1054, 408, 406, 394, 307, 260, 259, 224, 175, 158, 157], "adsorbed_per_cm": [558, 493, 444, 381, 370, 330, 259, 255, 246, 240, 227, 214, 186, 178, 168, 165, 160, 159, 152, 148, 146, 144, 143, 140, 139, 135, 123, 117, 111, 105, 100], "change_of_zero_point_energy_on_adsorption_eV": 0.0}, "other_relaxed_structures": [{"binding": "Its Mo is bonded to 1 Al and 1 Ru of the surface; 3 of its Cl are each bonded to 2 Ru of the surface; its O is bonded to 1 Al and 2 Ru of the surface.", "closest_bonds": ["adsorbate Mo (which had bonds to 4 Cl and 1 O) to surface Ru, 2.75 Å", "adsorbate Mo (which had bonds to 4 Cl and 1 O) to surface Al, 2.67 Å"], "energy_from_the_same_zero_eV": -4.24}, {"binding": "Its Mo is bonded to 1 Al and 1 Ru of the surface; 1 of its Cl is bonded to 1 Ru of the surface; 2 of its Cl are each bonded to 2 Ru of the surface; its O is bonded to 1 Al and 2 Ru of the surface.", "closest_bonds": ["adsorbate Mo (which had bonds to 4 Cl and 1 O) to surface Ru, 2.65 Å", "adsorbate Mo (which had bonds to 4 Cl and 1 O) to surface Al, 2.63 Å"], "energy_from_the_same_zero_eV": -4.23}, {"binding": "Its Mo is bonded to 2 Ru of the surface; 2 of its Cl are each bonded to 1 Ru of the surface; its O is bonded to 1 Al and 1 Ru of the surface; 1 of its Cl is bonded to 1 Al and 1 Ru of the surface.", "closest_bonds": ["adsorbate Mo (which had bonds to 4 Cl and 1 O) to surface Ru, 2.81 Å", "adsorbate Cl (which had bonds to 1 Mo) to surface Ru, 2.38 Å"], "energy_from_the_same_zero_eV": -4.16}], "structure": {"about": "In Å, from the slab's nearest atom, with z along the outward normal.", "cell_ang": [[11.907, 0.0, 0.0], [-5.954, 8.42, 0.0], [0.0, 0.0, 27.0]], "adsorbate": ["Mo -1.75 -0.17 2.27", "O -0.29 -1.11 1.50", "Cl 0.07 1.76 2.36", "Cl -1.84 -0.14 4.56", "Cl -3.29 1.89 2.33", "Cl -3.77 -1.61 2.52"], "nearest_atoms_of_the_slab": ["Al 0.00 0.00 0.00", "Ru -1.52 -2.18 0.23", "Ru 1.39 -2.23 0.19", "Ru -4.48 2.06 0.22", "Ru -4.49 -2.19 0.28", "Ru -1.58 1.98 0.51", "Ru 1.36 2.08 0.25", "Al -3.10 -0.09 0.00", "Al -3.03 4.22 0.08", "Al -0.08 4.22 0.12", "Al -0.08 -4.36 0.11", "Al -0.06 -2.20 -1.93", "Al 2.88 -0.05 0.14", "Al -6.00 -0.05 0.14", "Al -3.03 -4.32 0.12", "Ru -1.55 -0.08 -1.94"]}}, "as_the_other_functionals_relaxed_it": {"rev-vdW-DF2": {"lattice_longer_by_percent": 0.5, "bond_from_its_Mo_to_Ru_ang": 2.77}, "vdW-DF2": {"lattice_longer_by_percent": 2.7, "binding": "Its Mo is bonded to 1 Al and 1 Ru of the surface; 3 of its Cl are each bonded to 1 Ru of the surface; its O is bonded to 1 Al and 1 Ru of the surface.", "bond_from_its_Mo_to_Al_ang": 2.71}}, "orbital_levels_from_the_vacuum_eV": {"about": "An empty level within 1.2 eV of the vacuum is left out.", "r²SCAN+rVV10": {"free_adsorbate": {"highest_filled": -7.88, "lowest_empty": -6.22}}}, "runs_below": "They are those on the slab with its adsorbate, and any that ran out of memory. The references' had like inputs, and are left out with their warnings. The first steps were stopped after six on purpose, which the DFT code can call a failure.", "run_times": ["relaxations with a learned potential, and not DFT (70 atoms): 28 s on one shared H100.", "search for poses with the learned potential PET-MAD-S 1.6.0 and D3 (70 atoms): 772 s on 16 vCPUs (AMD EPYC).", "r²SCAN+rVV10 first steps from several poses in the DFT code, 4 runs (70 atoms): 440 to 803 s each on 8 vCPUs (AMD EPYC, Intel Xeon).", "r²SCAN+rVV10 relaxation, 4 runs (70 atoms): 200 to 392 s each on 8 vCPUs (AMD EPYC, Intel Xeon).", "r²SCAN+rVV10 forces at displaced structures, for vibrations, in the DFT code (70 atoms): 4,170 s on 8 vCPUs (AMD EPYC).", "r²SCAN+rVV10 single point, 5 runs (70 atoms): 361 to 717 s each on 8 vCPUs (AMD EPYC, Intel Xeon).", "rev-vdW-DF2 relaxation, 2 runs (70 atoms): 143 to 169 s each on 8 vCPUs (Intel Xeon).", "rev-vdW-DF2 single point, 2 runs (70 atoms): 67 to 124 s each on 8 vCPUs (AMD EPYC, Intel Xeon).", "vdW-DF2 relaxation, 2 runs (70 atoms): 202 to 752 s each on 8 vCPUs (AMD EPYC, Intel Xeon).", "vdW-DF2 single point, 2 runs (70 atoms): 65 to 72 s each on 8 vCPUs (AMD EPYC)."]}